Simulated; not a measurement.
{"material": "amorphous Sb₁₇Se₈₃", "family": "selector and phase-change alloys", "design": {"base": "Se", "second": "Sb", "second_percent": 17, "third": null, "third_percent": 0, "fourth": null, "fourth_percent": 0}, "nominal_atomic_percent": {"Sb": 17.0, "Se": 83.0}, "method": "One cell of this glass. A learned potential (a NEP) made a melt of about 100 atoms at 1400 K. The DFT code then cooled it on r²SCAN+rVV10's own forces, from 1200 to 300 K at 14 K/ps under 0.3 GPa, at Γ, with large-core PAW datasets, a cutoff of 300 eV, a smearing of 0.15 eV, steps of 10 fs and a loose convergence of the electrons. It then relaxed the atoms and the volume at 0 K, with its usual datasets. One cell's values scatter about the glass's. The load was chosen to bring six trial glasses near their measured densities when a learned potential cooled them. So fast a quench leaves more disorder than a real glass has, and the composition may really crystallise or unmix. The DFT code calculated the cells in r²SCAN+rVV10 at Γ, without spin. A cell counts as relaxed if no force is over 0.15 eV/Å. A learned potential proposes how the ions follow a strain or a field, and directions in which it slides are pinned. That can leave one cell's modulus a fifth too high. The moduli are Voigt's averages, an upper bound. Neighbours are counted within 0.4 Å of the sum of their covalent radii but not across four-membered rings, and their means are over the atoms. The mean bond length averages each kind of bond's median. The formation energy is from the elements' crystals, in the same build and at the same cutoff but on their own k-meshes, with no correction. The electrons' responses are plain r²SCAN's. ε∞ and the Born charges are by perturbation theory, on a shifted 2×2×2 mesh. The spectrum is the DFT code's, of independent electrons on a 2×2×2 mesh, with the empty bands raised by HSE06's shift. Tauc's line is fitted where α is 100,000 to 400,000 per cm. The index is at 1550 nm, from that spectrum alone. The index leaves out the defects' absorption, below the Tauc gap or under 0.25 eV in r²SCAN. From that cut up to the foot of the range of Tauc's fit, or to 0.2 eV above the cut if that is higher, ε₂ is capped by a curve of Tauc's form, (1 − cut/E)², which is scaled to meet the spectrum there, so that ε₂ falls to zero with no step. That shape is a choice. The cut, and the share of ε₂ that the cap keeps, are the whole glass's. A nearly gapless cell's index can be a fifth from the others'. In plain r²SCAN this cell's gap is 1.28 eV at Γ, but 1.22 eV on the spectrum's mesh, so a gap at Γ overstates its band gap.", "check_against_measurements": "None of these values has been checked against measurements.", "atoms_in_the_cell": {"Sb": 16, "Se": 81}, "density_g_per_cm3": 4.589, "youngs_modulus_gpa": null, "mean_coordination": 2.206, "mean_bond_length_angstrom": 2.478, "formation_energy_ev_per_atom": -0.02, "static_dielectric_constant": 11.368, "refractive_index": 2.781, "tauc_gap_ev": 1.592, "bulk_modulus_gpa": null, "shear_modulus_gpa": null, "electronic_dielectric_constant": 7.863, "hse06_gap_between_levels_at_gamma_ev": 1.813, "failures": [], "structure_relaxed_by_dft": {"cubic_cell_side_angstrom": 14.454, "positions_angstrom": {"Sb": [[13.959, 2.256, 1.81], [11.46, 3.319, 7.092], [6.66, 11.566, 11.002], [1.414, 5.821, 9.857], [3.269, 5.047, 13.365], [4.042, 6.562, 4.308], [4.778, 1.321, 9.26], [2.097, 10.129, 8.081], [10.911, 1.041, 4.223], [11.928, 13.317, 10.561], [1.685, 14.188, 8.415], [12.928, 13.534, 0.203], [8.914, 3.913, 13.426], [1.809, 8.62, 1.893], [2.809, 14.13, 0.569], [9.245, 12.731, 13.751]], "Se": [[13.249, 5.836, 1.912], [10.593, 0.076, 12.432], [3.78, 10.018, 6.08], [12.342, 9.734, 8.68], [4.083, 13.856, 5.262], [14.419, 11.18, 2.937], [10.031, 6.925, 6.189], [7.623, 1.73, 14.115], [6.83, 9.226, 3.964], [10.161, 10.581, 6.144], [2.319, 6.081, 2.408], [4.599, 12.192, 3.766], [6.975, 10.406, 8.715], [2.335, 8.383, 5.165], [7.847, 13.761, 10.256], [12.973, 1.887, 5.595], [0.99, 3.717, 8.267], [10.651, 1.234, 8.533], [8.911, 2.445, 9.619], [11.593, 5.858, 0.195], [13.821, 9.184, 10.441], [7.897, 6.098, 5.727], [13.713, 6.253, 7.012], [9.386, 8.517, 1.376], [10.852, 11.025, 3.991], [9.529, 3.146, 5.423], [3.3, 12.508, 13.0], [9.678, 12.868, 6.687], [10.979, 7.992, 14.077], [5.721, 13.352, 1.894], [13.239, 7.528, 5.133], [11.722, 2.398, 0.485], [1.094, 4.906, 6.256], [8.324, 6.489, 1.648], [13.194, 14.398, 2.837], [4.677, 5.915, 8.112], [10.175, 3.76, 11.156], [6.437, 6.434, 0.244], [13.98, 12.435, 11.965], [6.106, 3.273, 10.447], [13.89, 12.995, 7.862], [1.019, 0.584, 10.773], [7.244, 5.685, 12.572], [6.629, 4.73, 8.676], [6.477, 2.734, 6.082], [10.449, 6.571, 8.487], [3.373, 2.546, 2.125], [6.851, 8.355, 9.871], [0.989, 8.264, 13.877], [11.168, 11.49, 0.52], [2.855, 7.574, 12.644], [6.525, 8.04, 5.948], [5.189, 8.148, 2.583], [0.821, 4.66, 14.264], [5.486, 3.425, 2.665], [13.711, 8.998, 2.308], [10.654, 3.022, 2.532], [4.657, 7.591, 9.819], [6.75, 14.413, 8.28], [8.964, 12.325, 3.16], [6.511, 1.746, 3.954], [0.482, 11.427, 6.46], [0.529, 11.939, 0.787], [7.859, 12.786, 5.206], [10.346, 8.747, 9.373], [1.917, 0.071, 4.517], [6.126, 11.396, 0.689], [3.069, 12.149, 9.303], [5.962, 0.84, 12.69], [4.256, 2.449, 6.994], [11.954, 5.894, 3.918], [2.117, 2.376, 4.137], [0.654, 1.065, 14.182], [8.959, 10.819, 12.017], [3.836, 1.574, 13.388], [2.804, 4.054, 11.055], [12.866, 10.328, 12.258], [14.095, 3.757, 12.449], [3.981, 10.75, 14.377], [13.637, 5.689, 11.222], [13.235, 1.083, 9.997]]}}, "notes_on_the_results": {"why_null": "Values of youngs_modulus_gpa, bulk_modulus_gpa and shear_modulus_gpa that aren't known to be sound are left out."}, "run_times": ["melt and quench on a learned NEP in LAMMPS, and an anneal on PET-MAD-S 1.6, of which only 4 hot melts are used here, 6 runs (97 to 104 atoms): 671 to 757 s each on 4 vCPUs (Intel Xeon).", "r²SCAN+rVV10 dynamics in the DFT code, for one of a quench's four stages, 16 runs (97 to 104 atoms): 3,116 to 11,450 s each on 16 vCPUs (Intel Xeon).", "r²SCAN+rVV10 relaxation, 4 runs (97 to 104 atoms): 178 to 486 s each on 8 vCPUs (AMD EPYC, Intel Xeon).", "r²SCAN+rVV10 elastic constants in the DFT code, with the ions' moves proposed by the learned potential PET-MAD-S 1.6, 4 runs (97 to 104 atoms): 193 to 706 s each on 16 vCPUs (Intel Xeon).", "r²SCAN optical spectrum and HSE06 levels in the DFT code, 4 runs (97 to 104 atoms): 183 to 299 s each on 16 vCPUs (Intel Xeon).", "r²SCAN response to a field in the DFT code, 4 runs (97 to 104 atoms): 494 to 2,886 s each on 16 vCPUs (AMD EPYC, Intel Xeon).", "r²SCAN+rVV10 force constants in the DFT code, along moves proposed by the learned potential PET-MAD-S 1.6, 4 runs (97 to 104 atoms): 146 to 297 s each on 16 vCPUs (AMD EPYC, Intel Xeon)."]}